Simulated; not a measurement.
{"formula": "PbB4O7", "space_group": "Pmn2_1", "property": "relaxed structure and ground state", "method": {"name": "SCAN", "program": "VASP 6.6.1", "in_general": "The crystal is relaxed with density functional theory in VASP, a plane-wave PAW code, using SCAN, a meta-GGA functional, with spin. DFT starts from a learned potential's guess (PET-MAD or PET-OMat) where that lies near the starting structure, and from the starting structure too where the guess goes far. A few collinear magnetic orders are tried wherever a moment survives, and the relaxation keeps the starting symmetry unless such an order lowers it. All this is at 0 K, for perfectly ordered crystals, without zero-point energy, spin–orbit coupling, a Hubbard U or long-range dispersion forces. VASP gives the energies, forces and stresses, and our own optimiser moves the atoms and the cell, with the stress corrected for the finite cutoff.", "caveats": ["Spin–orbit coupling, which is left out, may narrow this gap. In our tests on 186 insulators with lead, pooled over methods from PBE and r²SCAN to hybrids and G₀W₀, it took 0.3 eV off the gap in the median, and up to 1.4."]}, "structure": {"cell": {"a": 10.832, "b": 4.448, "c": 4.243}, "sites": [["Pb", "2a", 0, 0.195, 0], ["B", "4b", 0.122, 0.6736, 0.4972], ["B", "4b", 0.2489, 0.8234, 0.97], ["O", "2a", 0, 0.7662, 0.3914], ["O", "4b", 0.1371, 0.7296, 0.8293], ["O", "4b", 0.1435, 0.3593, 0.4244], ["O", "4b", 0.2198, 0.8708, 0.3249]], "relaxed_in": "SCAN", "starting_structure": "a measured one from the Crystallography Open Database", "before_relaxation": {"space_group": "Pmn2_1", "cell": {"a": 10.86, "b": 4.463, "c": 4.251}, "sites": [["Pb", "2a", 0, 0.1984, 0], ["B", "4b", 0.1224, 0.675, 0.4932], ["B", "4b", 0.2479, 0.82, 0.9652], ["O", "2a", 0, 0.765, 0.3842], ["O", "4b", 0.1361, 0.73, 0.8252], ["O", "4b", 0.1448, 0.362, 0.4182], ["O", "4b", 0.2195, 0.872, 0.3182]]}}, "values": {"volume_Å3_per_atom": 8.52, "density_g_per_cm3": 5.89, "formation_energy_eV_per_atom": -2.427, "band_gap_eV": 4.63, "least_direct_gap_eV": 5.32, "magnetic_order": "none"}, "measured": ["Measured at 293 K: a = 10.860 Å, b = 4.463 Å and c = 4.251 Å (Corker and Glazer, Acta Crystallographica B, 1996; COD 2101476). The relaxed volume is 0.8% smaller. In the measured cell, the relaxed fractional coordinates put every atom within 0.03 Å of its measured place."], "notes_on_the_results": {"notes": ["Relaxed PbB₄O₇: space group Pmn2_1, 24 atoms in the primitive cell, 8.52 Å³ per atom, 5.89 g/cm³", "Neighbours: Pb has 14 O at 2.49 to 3.14 Å [1 more O at 3.21 Å]. B1 and B2 have 4 O at 1.41 to 1.56 Å. O1 has 2 B at 1.46 Å (130° apart) and 1 Pb at 2.53 Å. O2 has 2 B at 1.41 and 1.44 Å (124° apart) and 2 Pb at 2.65 and 2.90 Å. O3 has 2 B at 1.43 and 1.45 Å (130° apart) and 2 Pb at 2.49 and 2.99 Å. O4 has 3 B (1 at 1.53, 1 at 1.55 and 1 at 1.56 Å). The shortest Pb–B distance is 3.17 Å.", "Formation energy: −2.427 eV per atom, from fcc Pb (space group Fm-3m), α-rhombohedral B (space group R-3m) and O₂ molecules.", "Magnetism: no moments survive from a start with parallel spins.", "Band gap (SCAN): 4.63 eV, indirect, from the zone-boundary point k = (0, 0.5, 0) to Γ. The least direct gap is 5.32 eV, at Γ. Spin–orbit coupling, which is left out, may narrow this gap. In our tests on 186 insulators with lead, pooled over methods from PBE and r²SCAN to hybrids and G₀W₀, it took 0.3 eV off the gap in the median, and up to 1.4. Here k is in the reciprocal axes of the conventional cell."]}, "run_times": {"this_calculation": ["VASP, SCAN single point, 2 runs (24 atoms): 4.0 min (24 k-points, spin-polarised, light settings) and 6.7 min (100 k-points) on 4 vCPUs (AMD EPYC).", "The learned potential PET-OMat, finite-difference Hessian to precondition DFT's relaxation (24 atoms): 12 s on 4 vCPUs (AMD EPYC).", "VASP, SCAN relaxation (24 atoms, 24 k-points, 4 steps): 7.8 min on 4 vCPUs (AMD EPYC).", "VASP, SCAN single point with band energies (24 atoms, 60 k-points, bands at 112 k-points): 8.7 min on 16 vCPUs (AMD EPYC).", "Together these used 3.6 vCPU-hours."]}}